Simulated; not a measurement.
{"formula": "Mg3Ni5O8", "space_group": "R-3m", "property": "shifts of the vibrations at Γ with pressure", "method": {"name": "harmonic modes at Γ, from force constants by displacements in r²SCAN+U, in cells with 2% less and more volume, with the shape and atoms relaxed, in the same magnetic order", "program": "The DFT code, with our own scripts for the modes and their slopes", "known_error": "We haven't tested a magnet's slopes against measurement, but in 14 insulators without moments, half of 62 measured slopes, all under 10 cm⁻¹ per GPa, were met within 0.4."}, "notes": ["A Grüneisen parameter is −d ln ν/d ln V, and a slope is that times the frequency over the bulk modulus, both at zero pressure and 0 K.", "Polar modes are taken at their transverse frequencies.", "In our tests, two codes' Grüneisen parameters differed by up to 0.15 for lines above 170 cm⁻¹, and mostly by up to 0.4 for those from 90 to 150, and none under 90 was compared.", "The remaining notes are on the crystal's structure and ground state.", "In our tests on oxides of divalent Mn or Ni, the gap in r²SCAN with a U was mostly too narrow, by up to 1.8 eV.", "r²SCAN+U can choose the wrong magnetic order, or give one to a crystal that really has none."], "structure": {"cell": {"a": 5.945, "c": 14.472}, "sites": [["Mg", "9d", 0.5, 0, 0.5], ["Ni", "3a", 0, 0, 0], ["Ni", "3b", 0, 0, 0.5], ["Ni", "9e", 0.5, 0, 0], ["O", "6c", 0, 0, 0.2488], ["O", "18h", 0.1662, 0.8338, 0.0838]], "relaxed_in": "r²SCAN+U (U = 2.4 eV on Ni)", "starting_structure": "a calculated one from the Alexandria database"}, "values": {"highest_mode_slope_cm-1_per_GPa": 3.5, "highest_mode_gruneisen_parameter": 1.2, "least_gruneisen_parameter_of_modes_from_50_cm-1": 0.62, "modes": [{"frequency_cm-1": 192, "symmetry": "Eu", "allowed_in": "infrared", "gruneisen_parameter": 0.92, "slope_cm-1_per_GPa": 0.9, "kinetic_energy_and_motion": "Ni 93%"}, {"frequency_cm-1": 197, "symmetry": "A2u", "allowed_in": "infrared", "gruneisen_parameter": 0.62, "slope_cm-1_per_GPa": 0.6, "kinetic_energy_and_motion": "Ni 82%"}, {"frequency_cm-1": 197, "symmetry": "A1u", "allowed_in": "neither Raman nor infrared", "gruneisen_parameter": 1.19, "slope_cm-1_per_GPa": 1.2, "kinetic_energy_and_motion": "Ni 95%"}, {"frequency_cm-1": 197, "symmetry": "Eu", "allowed_in": "infrared", "gruneisen_parameter": 1.21, "slope_cm-1_per_GPa": 1.2, "kinetic_energy_and_motion": "Ni 94%"}, {"frequency_cm-1": 212, "symmetry": "A2u", "allowed_in": "infrared", "gruneisen_parameter": 1.94, "slope_cm-1_per_GPa": 2.1, "kinetic_energy_and_motion": "Ni 94%"}, {"frequency_cm-1": 216, "symmetry": "Eu", "allowed_in": "infrared", "gruneisen_parameter": 1.91, "slope_cm-1_per_GPa": 2.1, "kinetic_energy_and_motion": "Ni 89%"}, {"frequency_cm-1": 232, "symmetry": "Eu", "allowed_in": "infrared", "gruneisen_parameter": 1.57, "slope_cm-1_per_GPa": 1.9, "kinetic_energy_and_motion": "Ni 60%, Mg 34%"}, {"frequency_cm-1": 256, "symmetry": "Eu", "allowed_in": "infrared", "gruneisen_parameter": 1.61, "slope_cm-1_per_GPa": 2.1, "kinetic_energy_and_motion": "Mg 63%, Ni 27%"}, {"frequency_cm-1": 263, "symmetry": "A1u", "allowed_in": "neither Raman nor infrared", "gruneisen_parameter": 1.46, "slope_cm-1_per_GPa": 2.0, "kinetic_energy_and_motion": "Mg 88%"}, {"frequency_cm-1": 291, "symmetry": "A2u", "allowed_in": "infrared", "gruneisen_parameter": 1.11, "slope_cm-1_per_GPa": 1.7, "kinetic_energy_and_motion": "Ni 93%"}, {"frequency_cm-1": 332, "symmetry": "Eu", "allowed_in": "infrared", "gruneisen_parameter": 1.2, "slope_cm-1_per_GPa": 2.1, "kinetic_energy_and_motion": "Mg 65%, Ni 30%"}, {"frequency_cm-1": 351, "symmetry": "Eg", "allowed_in": "Raman", "gruneisen_parameter": 2.41, "slope_cm-1_per_GPa": 4.4, "kinetic_energy_and_motion": "O 100%; stretches Ni–O"}, {"frequency_cm-1": 351, "symmetry": "A1g", "allowed_in": "Raman", "gruneisen_parameter": 2.18, "slope_cm-1_per_GPa": 4.0, "kinetic_energy_and_motion": "O 100%"}, {"frequency_cm-1": 356, "symmetry": "Eg", "allowed_in": "Raman", "gruneisen_parameter": 2.16, "slope_cm-1_per_GPa": 4.0, "kinetic_energy_and_motion": "O 100%"}, {"frequency_cm-1": 361, "symmetry": "Eg", "allowed_in": "Raman", "gruneisen_parameter": 2.15, "slope_cm-1_per_GPa": 4.0, "kinetic_energy_and_motion": "O 100%; stretches Ni–O and Mg–O"}, {"frequency_cm-1": 361, "symmetry": "A2g", "allowed_in": "neither Raman nor infrared", "gruneisen_parameter": 2.14, "slope_cm-1_per_GPa": 4.0, "kinetic_energy_and_motion": "O 100%"}, {"frequency_cm-1": 369, "symmetry": "A2u", "allowed_in": "infrared", "gruneisen_parameter": 1.99, "slope_cm-1_per_GPa": 3.8, "kinetic_energy_and_motion": "O 61%, Ni 38%; stretches Ni–O"}, {"frequency_cm-1": 396, "symmetry": "Eu", "allowed_in": "infrared", "gruneisen_parameter": 2.2, "slope_cm-1_per_GPa": 4.5, "kinetic_energy_and_motion": "O 65%, Ni 19%, Mg 17%; stretches Ni–O"}, {"frequency_cm-1": 419, "symmetry": "A2u", "allowed_in": "infrared", "gruneisen_parameter": 1.48, "slope_cm-1_per_GPa": 3.2, "kinetic_energy_and_motion": "Mg 65%, O 19%, Ni 17%; stretches Mg–O"}, {"frequency_cm-1": 419, "symmetry": "Eu", "allowed_in": "infrared", "gruneisen_parameter": 1.25, "slope_cm-1_per_GPa": 2.7, "kinetic_energy_and_motion": "Mg 64%, Ni 22%; stretches Mg–O and Ni–O"}, {"frequency_cm-1": 426, "symmetry": "A2u", "allowed_in": "infrared", "gruneisen_parameter": 2.14, "slope_cm-1_per_GPa": 4.8, "kinetic_energy_and_motion": "O 84%; stretches Ni–O"}, {"frequency_cm-1": 435, "symmetry": "Eu", "allowed_in": "infrared", "gruneisen_parameter": 2.16, "slope_cm-1_per_GPa": 4.9, "kinetic_energy_and_motion": "O 86%; stretches Ni–O"}, {"frequency_cm-1": 445, "symmetry": "Eu", "allowed_in": "infrared", "gruneisen_parameter": 2.16, "slope_cm-1_per_GPa": 5.0, "kinetic_energy_and_motion": "O 79%, Mg 18%; stretches Mg–O and Ni–O"}, {"frequency_cm-1": 451, "symmetry": "A1u", "allowed_in": "neither Raman nor infrared", "gruneisen_parameter": 2.12, "slope_cm-1_per_GPa": 5.0, "kinetic_energy_and_motion": "O 85%; stretches Mg–O and Ni–O"}, {"frequency_cm-1": 467, "symmetry": "A2u", "allowed_in": "infrared", "gruneisen_parameter": 1.39, "slope_cm-1_per_GPa": 3.4, "kinetic_energy_and_motion": "Mg 88%; stretches Mg–O"}, {"frequency_cm-1": 507, "symmetry": "Eu", "allowed_in": "infrared", "gruneisen_parameter": 1.57, "slope_cm-1_per_GPa": 4.2, "kinetic_energy_and_motion": "O 97%; stretches Ni–O and Mg–O"}, {"frequency_cm-1": 509, "symmetry": "A2u", "allowed_in": "infrared", "gruneisen_parameter": 1.29, "slope_cm-1_per_GPa": 3.4, "kinetic_energy_and_motion": "O 94%; stretches Ni–O"}, {"frequency_cm-1": 561, "symmetry": "A1g", "allowed_in": "Raman", "gruneisen_parameter": 1.24, "slope_cm-1_per_GPa": 3.6, "kinetic_energy_and_motion": "O 100%; stretches Ni–O"}, {"frequency_cm-1": 562, "symmetry": "A1g", "allowed_in": "Raman", "gruneisen_parameter": 1.2, "slope_cm-1_per_GPa": 3.5, "kinetic_energy_and_motion": "O 100%"}, {"frequency_cm-1": 564, "symmetry": "Eg", "allowed_in": "Raman", "gruneisen_parameter": 1.2, "slope_cm-1_per_GPa": 3.5, "kinetic_energy_and_motion": "O 100%"}], "bulk_modulus_GPa": 191, "percent_change_of_axes_for_1_percent_of_volume": {"a": 0.33, "c": 0.34}}, "ground_state": {"method": "r²SCAN+U", "program": "dft", "energy_above_hull_meV_per_atom": 9, "magnetic_order": "ferrimagnetic"}, "notes_on_the_results": {"notes": ["A separate calculation of its harmonic spectrum, by frozen waves, found no imaginary mode at its own wavevectors."]}, "run_times": {"this_property": ["r²SCAN+U relaxation in a fixed cell, 5 runs (16 atoms, 7×7×7 k-mesh, spin-polarised): from 12 s (1 step) to 25 s (3 steps) on 16 vCPUs (AMD EPYC), summing to 82 s.", "r²SCAN+U finite-difference Γ-point phonons with their ground state, 3 runs (16 atoms, 4×4×4 k-mesh, spin-polarised): 2.0 to 3.6 min each on 16 vCPUs (Intel Xeon), summing to 8.7 min.", "Together these used 2.7 vCPU-hours."]}}